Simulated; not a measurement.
{"material": "amorphous SiO₂/largely crystalline HfO₂ with an oxide layer of 75% Ta and 25% Be", "family": "dipole layers between amorphous silica and largely crystalline hafnia", "design": {"dopant": "Ta", "codopant": "Be", "share": 25}, "added_cations_1e14_per_cm2": {"Be": 1.81, "Ta": 5.44}, "method": "Learned potentials made this structure. NEP89 quenched the two films, and PET-MAD relaxed them, and then, with every mass set to 25 u, melted the middle of the stack at 5000 K, held it at 3200 K for 4.5 ps, cooled it to 1400 K in 9 ps and then to 100 K, and relaxed it. r²SCAN at 500 eV (PAW, Γ point, dipole correction) then relaxed it for up to 12 steps, towards 0.12 eV/Å. Atoms tagged 0 stayed where the potentials put them, and those tagged 2 moved as one body. The undoped stacks' and crystalline oxides' values were calculated beforehand in the DFT code, with the same PAW files. A threshold shift is the vacuum step of a blank, which is the same stack with a layer of HfO₂, less this stack's.", "check_against_measurements": "This method missed its check: for six elements, differences between mean shifts were 0.32 V off, where 0.25 was allowed and predicting no change gives 0.44. That supports a large change's direction, and not its size. The other quantities are unchecked. No measured shift was compared for Be.", "limits": "There is no silicon channel, gate metal or fixed charge, and the layer was put at the interface by hand. The potentials have no explicit long-range electrostatics. PET-MAD's energies favour large dipoles more than r²SCAN's do, so it probably exaggerates differences between layers. The slab's free faces can set its gap. The melt's height is fixed by an assumed volume for each oxide, which the added thickness mostly repeats.", "note": "This is one small glass. Its step scatters from glass to glass by 0.6 to 1.2 V, depending on the layer, so only the mean of many is a prediction. A state's shares are as the DFT code divides it among the atoms, and another division would give other shares.", "zero_of_the_shifts": "The blank only adds HfO₂ to HfO₂, which should shift nothing, yet its vacuum step lies 0.26 ± 0.05 V from that of the stack with no layer, for an unknown cause. So the zero of these shifts is unsure by about that much, and those from the blank were mostly more negative than the measured ones. This layer's mean shift is negative from the blank and positive from the stack with no layer, so the calculation doesn't show which way it moves a threshold.", "threshold_shift_of_all_cells_V": {"mean": -0.051, "standard_error": 0.069, "cells": 128, "mean_from_the_stack_with_no_layer": 0.214}, "r2SCAN": {"vacuum_step_hafnia_less_silica_eV": -0.361, "slab_gap_eV": 3.441, "highest_filled_state_shares": {"O": 0.94, "Si": 0.0, "Hf": 0.05, "Be": 0.0, "Ta": 0.0}, "lowest_empty_state_shares": {"O": 0.33, "Si": 0.0, "Hf": 0.03, "Be": 0.0, "Ta": 0.64}, "threshold_shift_V": -1.008, "largest_force_left_eV_per_angstrom": 0.359, "dopants": {"Be": {"effective_coordination_number": 3.05, "oxygen_bond_angstrom": 1.59, "share_of_its_oxygens_on_Si": 0.2, "share_of_its_oxygens_on_Hf": 0.4}, "Ta": {"effective_coordination_number": 4.78, "oxygen_bond_angstrom": 1.926, "share_of_its_oxygens_on_Si": 0.21, "share_of_its_oxygens_on_Hf": 0.46}}, "Si_O_Si_bridges": 45, "oxygens_on_one_Si": 6, "O_O_bonds": 0}, "structure_from_the_learned_potentials": {"cell_angstrom": [10.5, 10.5, 29.0], "elements": "O O Si O O O O Si Si O O Si O O O Si O O Si Si Si O O Si O O O Si O O Si Si O O O O O Si Si O O O Si Si O O Si O O Si O O O O O O O O O Si O Si Si O O O O Si Si O O Si Hf O O O Hf Hf O O O Hf O Hf O Hf Hf O O Hf Hf O O O O Hf O O O O Hf Hf O Hf Hf O O O O O O O O O Hf Hf Hf Hf O O O O O Hf O O Hf O O O O Hf O O O Hf Hf O O O Hf O O O O Be Ta O Ta O Ta O O O Ta O O O O O Be O O Ta O Ta O O O", "tags": "1000101110101100011011011111001100111011010100010001010111100101000010001122121211112122222221222112121221121122111212221221111111121222112212211111111111111111111111111", "positions_angstrom": [[9.962, 2.72, 11.473], [0.514, 7.755, 7.904], [7.578, 5.099, 5.942], [5.448, 2.96, 7.297], [10.183, 10.476, 11.231], [6.96, 9.418, 5.725], [9.491, 7.919, 11.738], [9.589, 3.734, 12.72], [2.611, 0.574, 9.368], [1.35, 4.02, 5.358], [9.8, 0.875, 14.506], [0.034, 3.964, 6.342], [1.294, 1.465, 9.795], [3.359, 9.015, 12.968], [3.249, 5.728, 5.588], [6.077, 6.374, 8.196], [7.47, 6.648, 5.369], [10.043, 6.198, 9.805], [0.439, 1.415, 11.208], [3.808, 7.034, 6.352], [6.449, 3.3, 12.957], [8.034, 3.55, 13.154], [5.039, 7.69, 5.524], [6.671, 0.447, 11.757], [1.395, 6.817, 11.639], [8.286, 9.358, 9.815], [6.212, 1.698, 12.686], [5.126, 4.938, 10.578], [6.71, 7.757, 7.629], [0.316, 5.029, 7.534], [7.931, 0.31, 9.133], [3.91, 9.39, 11.51], [4.504, 6.445, 7.726], [2.979, 3.756, 7.429], [5.516, 3.848, 14.159], [3.128, 0.095, 10.808], [9.809, 5.286, 12.267], [4.164, 3.02, 8.254], [10.287, 6.547, 11.385], [7.867, 9.995, 12.344], [4.05, 3.232, 5.106], [2.09, 6.178, 9.25], [5.555, 2.891, 5.69], [8.984, 9.394, 11.312], [9.461, 0.794, 8.536], [3.743, 1.508, 8.662], [9.966, 0.881, 7.007], [7.295, 1.142, 10.393], [0.534, 10.145, 6.694], [2.902, 4.169, 5.838], [2.411, 9.718, 8.434], [6.014, 6.042, 9.779], [6.595, 4.036, 5.178], [6.01, 4.197, 11.669], [0.008, 2.388, 6.73], [5.451, 9.896, 11.524], [3.06, 5.452, 20.175], [3.874, 5.728, 11.393], [3.572, 8.079, 10.581], [0.559, 6.25, 8.545], [9.084, 4.483, 5.777], [2.818, 9.106, 14.509], [1.488, 8.949, 7.348], [4.458, 3.878, 9.586], [8.576, 0.774, 6.197], [6.12, 1.372, 5.515], [6.996, 5.216, 7.478], [7.029, 0.372, 6.451], [2.69, 6.726, 10.662], [2.605, 8.134, 6.462], [6.599, 0.377, 8.076], [6.583, 7.89, 6.005], [1.727, 1.853, 18.321], [2.95, 9.062, 20.255], [6.544, 5.505, 23.886], [1.625, 0.257, 22.08], [4.356, 3.682, 19.756], [2.736, 9.004, 22.362], [5.836, 8.892, 16.124], [9.402, 3.755, 21.882], [8.382, 7.027, 18.03], [1.955, 5.509, 18.386], [8.384, 0.616, 18.034], [9.764, 3.89, 19.802], [4.102, 2.007, 23.851], [1.714, 8.995, 18.6], [0.149, 0.253, 23.468], [4.155, 0.257, 21.886], [9.35, 2.006, 23.842], [2.739, 2.006, 22.371], [7.986, 5.504, 22.359], [9.349, 5.509, 23.838], [6.545, 9.0, 23.887], [2.879, 3.622, 18.402], [1.293, 2.005, 23.894], [5.4, 0.251, 23.471], [4.152, 3.754, 21.887], [0.34, 8.938, 20.036], [4.639, 2.178, 16.041], [6.871, 3.752, 22.08], [4.399, 7.353, 19.823], [5.399, 7.252, 23.465], [0.384, 5.594, 19.821], [5.4, 3.753, 23.472], [7.988, 2.003, 22.364], [8.293, 5.574, 20.208], [0.28, 2.109, 19.713], [1.622, 3.755, 22.081], [9.398, 9.209, 16.209], [3.021, 0.184, 18.189], [9.399, 7.253, 21.875], [6.872, 0.253, 22.077], [0.408, 4.066, 17.838], [8.26, 3.703, 18.514], [7.006, 2.064, 18.761], [0.147, 3.754, 23.47], [9.581, 7.127, 16.329], [2.736, 5.506, 22.365], [1.292, 5.507, 23.888], [9.404, 0.258, 21.88], [7.029, 0.612, 15.452], [4.15, 7.252, 21.881], [6.544, 2.001, 23.891], [4.402, 0.205, 19.766], [8.286, 1.87, 20.302], [0.498, 0.112, 18.164], [9.574, 0.166, 19.729], [5.551, 1.942, 20.156], [6.016, 6.002, 16.634], [3.032, 7.309, 18.308], [3.012, 1.924, 20.188], [0.147, 7.254, 23.462], [8.372, 9.028, 20.202], [1.619, 7.255, 22.07], [4.102, 9.002, 23.837], [7.986, 9.003, 22.357], [7.085, 5.365, 18.288], [5.655, 0.584, 18.015], [6.87, 7.254, 22.069], [1.294, 9.001, 23.887], [9.53, 7.316, 19.728], [9.351, 9.005, 23.832], [4.1, 5.507, 23.842], [5.434, 8.98, 19.698], [8.041, 7.295, 14.953], [2.242, 6.118, 15.222], [10.131, 3.953, 16.068], [2.55, 7.698, 15.177], [8.795, 0.47, 16.093], [3.84, 10.143, 15.25], [3.833, 3.798, 15.175], [5.584, 5.754, 19.581], [1.515, 10.088, 14.548], [9.018, 2.467, 16.297], [5.286, 0.375, 16.188], [3.185, 5.331, 14.012], [0.568, 5.833, 15.574], [10.478, 3.43, 14.083], [1.378, 1.462, 12.508], [8.745, 5.134, 16.349], [4.182, 6.054, 13.164], [5.79, 3.634, 18.26], [2.905, 5.043, 16.379], [1.115, 1.415, 14.408], [1.174, 2.123, 16.262], [6.242, 7.276, 15.305], [2.714, 2.669, 14.32], [0.474, 7.389, 17.931], [5.323, 6.884, 13.708]]}, "structure_after_r2SCAN": {"cell_angstrom": [10.5, 10.5, 29.0], "elements": "O O Si O O O O Si Si O O Si O O O Si O O Si Si Si O O Si O O O Si O O Si Si O O O O O Si Si O O O Si Si O O Si O O Si O O O O O O O O O Si O Si Si O O O O Si Si O O Si Hf O O O Hf Hf O O O Hf O Hf O Hf Hf O O Hf Hf O O O O Hf O O O O Hf Hf O Hf Hf O O O O O O O O O Hf Hf Hf Hf O O O O O Hf O O Hf O O O O Hf O O O Hf Hf O O O Hf O O O O Be Ta O Ta O Ta O O O Ta O O O O O Be O O Ta O Ta O O O", "tags": "1000101110101100011011011111001100111011010100010001010111100101000010001122121211112122222221222112121221121122111212221221111111121222112212211111111111111111111111111", "positions_angstrom": [[10.035, 2.638, 11.382], [0.514, 7.755, 7.904], [7.578, 5.099, 5.942], [5.448, 2.96, 7.297], [10.229, 10.388, 11.158], [6.96, 9.418, 5.725], [9.511, 7.86, 11.72], [9.715, 3.645, 12.637], [2.642, 0.551, 9.352], [1.35, 4.02, 5.358], [10.119, 0.702, 14.276], [0.034, 3.964, 6.342], [1.308, 1.408, 9.718], [3.361, 8.741, 12.737], [3.249, 5.728, 5.588], [6.077, 6.374, 8.196], [7.47, 6.648, 5.369], [10.044, 6.178, 9.791], [0.482, 1.324, 11.133], [3.808, 7.034, 6.352], [6.572, 3.234, 12.906], [8.163, 3.447, 13.078], [5.039, 7.69, 5.524], [6.705, 0.384, 11.733], [1.445, 6.817, 11.559], [8.295, 9.317, 9.781], [6.25, 1.651, 12.632], [5.172, 4.912, 10.579], [6.71, 7.757, 7.629], [0.316, 5.029, 7.534], [7.944, 0.282, 9.122], [3.982, 9.281, 11.362], [4.504, 6.445, 7.726], [2.979, 3.756, 7.429], [5.731, 3.739, 14.19], [3.209, 0.04, 10.754], [9.911, 5.206, 12.209], [4.164, 3.02, 8.254], [10.339, 6.508, 11.364], [7.917, 9.955, 12.318], [4.05, 3.232, 5.106], [2.1, 6.137, 9.193], [5.555, 2.891, 5.69], [9.012, 9.334, 11.276], [9.461, 0.794, 8.536], [3.743, 1.508, 8.662], [9.966, 0.881, 7.007], [7.325, 1.104, 10.382], [0.534, 10.145, 6.694], [2.902, 4.169, 5.838], [2.411, 9.718, 8.434], [6.051, 6.019, 9.769], [6.595, 4.036, 5.178], [6.075, 4.189, 11.673], [0.008, 2.388, 6.73], [5.515, 9.803, 11.468], [3.711, 5.257, 19.941], [3.921, 5.725, 11.331], [3.647, 8.026, 10.359], [0.559, 6.25, 8.545], [9.084, 4.483, 5.777], [3.127, 8.953, 14.341], [1.488, 8.949, 7.348], [4.509, 3.848, 9.587], [8.576, 0.774, 6.197], [6.12, 1.372, 5.515], [6.996, 5.216, 7.478], [7.029, 0.372, 6.451], [2.743, 6.696, 10.584], [2.605, 8.134, 6.462], [6.599, 0.377, 8.076], [6.583, 7.89, 6.005], [2.464, 1.616, 18.035], [3.624, 8.89, 19.944], [7.239, 5.299, 23.615], [2.32, 0.051, 21.809], [5.012, 3.517, 19.474], [3.431, 8.798, 22.091], [6.112, 8.71, 16.209], [10.097, 3.549, 21.61], [8.911, 6.886, 17.828], [2.507, 5.342, 18.199], [9.014, 0.39, 17.808], [10.397, 3.702, 19.542], [4.797, 1.801, 23.579], [2.36, 8.738, 18.301], [0.844, 0.047, 23.196], [4.85, 0.051, 21.615], [10.045, 1.8, 23.57], [3.434, 1.8, 22.1], [8.681, 5.298, 22.087], [10.044, 5.303, 23.566], [7.24, 8.794, 23.615], [3.449, 3.469, 18.175], [1.988, 1.799, 23.623], [6.096, 0.045, 23.2], [4.847, 3.548, 21.616], [1.017, 8.724, 19.76], [4.704, 1.922, 15.941], [7.566, 3.546, 21.808], [5.051, 7.129, 19.556], [6.094, 7.046, 23.193], [1.021, 5.415, 19.67], [6.095, 3.547, 23.201], [8.683, 1.798, 22.093], [8.93, 5.384, 19.935], [0.979, 1.974, 19.342], [2.317, 3.549, 21.81], [9.833, 9.093, 15.962], [3.842, -0.136, 17.697], [10.094, 7.047, 21.604], [7.567, 0.047, 21.806], [0.84, 4.094, 17.584], [8.866, 3.511, 18.292], [7.643, 1.873, 18.55], [0.842, 3.548, 23.198], [9.954, 7.058, 16.097], [3.431, 5.3, 22.093], [1.987, 5.301, 23.617], [10.099, 0.052, 21.608], [7.248, 0.477, 15.357], [4.845, 7.046, 21.609], [7.24, 1.795, 23.619], [5.123, -0.029, 19.516], [9.005, 1.672, 20.036], [1.256, -0.081, 17.935], [10.265, -0.029, 19.461], [6.226, 1.792, 19.967], [6.4, 5.872, 16.574], [3.647, 7.075, 18.065], [3.684, 1.614, 19.813], [0.842, 7.048, 23.19], [9.055, 8.855, 19.935], [2.314, 7.049, 21.798], [4.797, 8.796, 23.565], [8.681, 8.797, 22.085], [7.688, 5.158, 18.057], [6.312, 0.443, 17.862], [7.565, 7.048, 21.798], [1.989, 8.795, 23.615], [10.168, 7.128, 19.473], [10.046, 8.799, 23.561], [4.795, 5.301, 23.571], [6.13, 8.733, 19.493], [8.312, 7.213, 14.845], [2.471, 5.969, 15.034], [10.457, 3.869, 15.905], [2.773, 7.584, 15.061], [9.077, 0.324, 15.841], [4.412, 9.84, 14.795], [4.011, 3.576, 15.051], [6.196, 5.48, 19.391], [1.973, 10.095, 14.57], [9.454, 2.253, 16.117], [5.489, 0.141, 16.151], [3.354, 5.171, 13.873], [0.815, 5.693, 15.27], [10.695, 3.314, 13.917], [1.521, 1.336, 12.347], [9.024, 4.985, 16.156], [4.313, 6.045, 13.152], [6.4, 3.411, 17.968], [3.138, 4.926, 16.196], [1.419, 1.349, 14.243], [1.679, 2.139, 16.044], [6.525, 7.159, 15.276], [3.031, 2.537, 13.948], [1.019, 7.194, 17.671], [5.485, 6.799, 13.734]]}, "run_times": ["melt and quench of 2 cells with the learned potential PET-MAD, 64 runs (169 atoms): 2,091 to 5,476 s each on 4 vCPUs (AMD EPYC, Intel Xeon).", "r²SCAN relaxation, 128 runs (169 atoms): 141 to 1,250 s each on 16 vCPUs (AMD EPYC, Intel Xeon).", "HSE06 single point, 4 runs (169 atoms): 439 to 1,078 s each on 16 vCPUs (AMD EPYC, Intel Xeon)."]}